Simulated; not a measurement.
{"formula": "Ca2ZnAsN", "space_group": "P2_1/m", "property": "relaxed structure and formation energy", "method": {"name": "r²SCAN", "program": "dft", "known_error": "On compounds other than oxides and halides in our tests, it missed measured formation enthalpies by 0.06 eV per atom and volumes by 1.6% on average. Its competing phases and elements may have used any of our builds. Put on one zero, their energies agreed within 0.13 meV per atom in nine of ten, but about one magnetic run in fifty ended in another state."}, "notes": ["A learned potential took the relaxation's first steps, and DFT finished it. No distortion of lower symmetry was looked for, except any that an order of spins or orbitals brings, so the crystal may be unstable against one.", "The hull is built from a list of measured and predicted phases of these elements, in the same method. Most of those were relaxed by a learned potential and then loosely by DFT, which in a few left the potential's cell as it was.", "A label such as Ca1 counts that element's sites, in the structure's order.", "The formation energy is relative to fcc Ca, hcp Zn, black As (not its usual form) and N₂ molecules.", "Our list of phases has no other structure of this formula, so none was compared."], "values": {"formation_energy_eV_per_atom": -1.052, "energy_above_hull_meV_per_atom": 0, "cohesive_energy_eV_per_atom": 3.71, "band_gap_eV": 1.02, "gap_is_direct": false, "least_direct_gap_eV": 1.4, "density_g_per_cm3": 3.98, "volume_Å3_per_atom": 19.56, "magnetic_order": "none", "dimensions_of_bonding": 3, "is_polar": false, "nearest_neighbours_Å": {"Zn–N": 1.9, "Ca–N": 2.31, "Zn–As": 2.4}, "neighbours": {"Ca1": "2 N at 2.49 Å (101° apart), 2 Zn at 3.08 Å and 3 As (1 at 3.11 and 2 at 3.13 Å) [1 more As at 3.65 Å]", "Ca2": "3 N (1 at 2.31 and 2 at 2.56 Å), 2 Zn at 3.12 Å and 2 As at 3.15 Å [1 more As at 3.61 Å]", "Zn": "1 N at 1.90 Å and 2 As at 2.40 Å [ZnNAs₂ trigonal plane]", "As": "2 Zn at 2.40 Å (106° apart) and 5 Ca (1 at 3.11, 2 at 3.13 and 2 at 3.15 Å)", "N": "1 Zn at 1.90 Å and 5 Ca (1 at 2.31, 2 at 2.49 and 2 at 2.56 Å)"}, "shortest_distances_of_other_pairs_Å": {"Ca–Ca": 3.28, "Zn–Zn": 3.84}, "lowest_mixture_of_other_formulas": [{"formula": "Ca2ZnAs2", "space_group": "Cmc2_1", "share_of_atoms": 0.5, "formation_energy_eV_per_atom": -1.163, "structure_is_by_analogy": true}, {"formula": "Ca2ZnN2", "space_group": "I4/mmm", "share_of_atoms": 0.5, "formation_energy_eV_per_atom": -0.869, "structure_is_from": "the Materials Project"}], "energy_above_that_mixture_meV_per_atom": -35}, "structure": {"cell": {"a": 6.676, "b": 3.842, "c": 7.996, "beta": 107.52}, "sites": [["Ca", "2e", 0.1767, 0.25, 0.3725], ["Ca", "2e", 0.191, 0.25, 0.9661], ["Zn", "2e", 0.5339, 0.25, 0.7497], ["As", "2e", 0.6931, 0.25, 0.3034], ["N", "2e", 0.8327, 0.25, 0.8286]], "relaxed_in": "r²SCAN", "before_relaxation": {"source": "a calculated one from the Alexandria database", "space_group": "P2_1/m", "cell": {"a": 6.75, "b": 3.867, "c": 8.059, "beta": 107.49}, "sites": [["Ca", "2e", 0.1762, 0.25, 0.3723], ["Ca", "2e", 0.1895, 0.25, 0.9653], ["Zn", "2e", 0.5338, 0.25, 0.7496], ["As", "2e", 0.6963, 0.25, 0.3045], ["N", "2e", 0.8335, 0.25, 0.8287]]}}, "notes_on_the_results": {"notes": ["Through its 3 As and 2 N, Ca1 shares edges with 8 Ca and 1 Zn, and corners with 4 Ca (Ca–N/As–Ca 151 to 175°) and 6 Zn. Through its 2 As and 3 N, Ca2 shares edges with 8 Ca and 1 Zn, and corners with 4 Ca (Ca–N/As–Ca 151 to 175°) and 5 Zn. Through its 2 As and 1 N, Zn shares edges with 2 Ca, and corners with 11 Ca and 2 Zn (Zn–As–Zn 106°).", "The relaxed crystal is itself among the listed phases, one from Alexandria.", "No moments survive from a start with parallel spins.", "The band gap is indirect, from Γ to a point near k = (0.3, 0.49, −0.2). The least direct gap lies at Γ. Here k is in the reciprocal axes of the conventional cell.", "At its size, the gap in r²SCAN is typically 20 to 40% too narrow, by our tests, and can be under half the real one."]}, "run_times": {"relaxation_and_ground_state": ["The learned potential PET-MAD, first guess at the structure, which DFT may not use (10 atoms): 14 s on 4 vCPUs (Intel Xeon).", "r²SCAN single point, 2 runs (10 atoms): 17 s (50 k-points, spin-polarised) and 18 s (200 k-points) on 4 vCPUs (AMD EPYC).", "r²SCAN relaxation (10 atoms, 96 k-points, 6 steps): 9 s on 16 vCPUs (AMD EPYC).", "r²SCAN single point with band energies (10 atoms, 50 k-points, bands at 121 k-points): 9 s on 16 vCPUs (AMD EPYC).", "r²SCAN single point with band energies, 3 runs (10 atoms, 50 k-points): from 8 s (bands at 10 k-points) to 14 s (bands at 30 k-points) on 4 vCPUs (AMD EPYC), summing to 32 s.", "Together these used 10 vCPU-minutes."]}}